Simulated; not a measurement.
{"formula": "Sr3Cr2O8", "space_group": "C2", "property": "the electronic and static permittivities, Born charges and optical vibrations at Γ", "method": {"name": "the dielectric response, starting from the crystal as relaxed in PBE0", "program": "our DFT code", "as_run": ["Our DFT code calculated the response to a field and the vibrations at Γ by perturbation theory in PBE0, for the relaxed crystal, in its magnetic order. The force constants come from a coarser k-mesh than usual, on which soft polar vibrations come out too soft."], "in_general": "Perturbation theory gives the electronic permittivity and, except in most magnets, the Born charges. Where it can't take the ground state's functional, another stands in. Harmonic vibrations give the ions' part. Against measurements, r²SCAN's electronic permittivity was typically 5% off (HSE06's 2%), at worst 31% high or 66% low, and the top frequency 3%. Across 120 crystals, r²SCAN's static permittivity was typically 4% off below 20, and 21% above. Our DFT code gives the electrons' response and force constants. A repeat uses VASP. Our own scripts take slopes where runs give only forces or Berry phases, impose symmetry and sum rules, find the modes, and apply Gonze and Lee's formulas."}, "notes": ["Our DFT code calculated the response to a field and the vibrations at Γ by perturbation theory in PBE0, for the relaxed crystal, in its magnetic order. The force constants come from a coarser k-mesh than usual, on which soft polar vibrations come out too soft."], "caution": "Some of these results are doubtful; see the notes after them.", "structure": {"cell": {"a": 9.674, "b": 5.574, "c": 7.419, "beta": 115.59}, "sites": [["Sr", "2a", 0, 0, 0], ["Sr", "4c", 0.2028, 0.9614, 0.6093], ["Cr", "4c", 0.094, 0.4637, 0.7829], ["O", "4c", 0.0108, 0.716, 0.2962], ["O", "4c", 0.0218, 0.2236, 0.3121], ["O", "4c", 0.1741, 0.4216, 0.0288], ["O", "4c", 0.2304, 0.4659, 0.6976]], "relaxed_in": "PBE0", "starting_structure": "a measured one from the Crystallography Open Database"}, "values": {"electronic_permittivity": null, "static_permittivity": null, "refractive_index": null, "birefringence": null, "lowest_optical_vibration_at_Γ_in_cm⁻¹": null, "highest_vibration_at_Γ_without_the_longitudinal_shift_in_cm⁻¹": null, "highest_vibration_at_Γ_with_the_longitudinal_shift_in_cm⁻¹": null}, "notes_on_the_results": {"notes": ["This tool's values are printed only as calculated, and are too unsure to count as results. It has a soft vibration that may be polar, which may need a finer k-mesh than is used for a cell of this size.", "Electronic permittivity ε∞, with the ions held: 3.59 along b, and from 3.59 to 3.65 in the plane of a and c, with a mean of 3.61. Well below the gap and above the vibrations, the mean gives a refractive index of 1.900, and the birefringence is 0.016.", "Born charges in e, as means over directions, with their range over an element's sites: Sr +2.56 to +2.90, Cr +3.64, O −2.00 to −1.87.", "The static permittivity is too unsure to count as a result. A vibration at Γ is imaginary, at 48i cm⁻¹, so in PBE0 the crystal would distort, unless zero-point motion or heat holds it. The ions' response holds only at a minimum. Moving the atoms along the vibration at 48i cm⁻¹ would lower the space group to P1. From the electrons and the real vibrations alone, the static permittivity would be 25.5 along b, and from 10.8 to 46.9 in the plane of a and c, with a mean of 27.7.", "Optical vibrations at Γ, without the longitudinal shift, run from 48i to 916 cm⁻¹, and number 36. The lowest one's kinetic energy is 100% O, and the highest one's 87% O and 13% Cr. With the field that a long polar wave brings, the highest frequency in any direction is 982 cm⁻¹, and that vibration's kinetic energy is 74% O and 25% Cr.", "By site, the lowest vibration's kinetic energy is 38% O2, 32% O4 and 30% O1."], "on_the_method": {"caveats": ["This tool's values are printed only as calculated, and are too unsure to count as results. It has a soft vibration that may be polar, which may need a finer k-mesh than is used for a cell of this size.", "The static permittivity is too unsure to count as a result. A vibration at Γ is imaginary, at 48i cm⁻¹, so in PBE0 the crystal would distort, unless zero-point motion or heat holds it."]}}, "run_times": {"this_calculation": ["Our DFT code, PBE0 DFPT Γ-point phonons with their ground state (13 atoms, 3×3×3 k-mesh, spin-polarised): 71 min on 16 vCPUs (Intel Xeon).", "Our DFT code, PBE0 single point (13 atoms, 48 k-points, spin-polarised): 5.3 min on 16 vCPUs (Intel Xeon).", "Our DFT code, PBE0 DFPT permittivity and Born charges with their ground state (13 atoms, 48 k-points, spin-polarised): 8.7 min on 32 vCPUs (AMD EPYC).", "Together these used 25 vCPU-hours."]}}